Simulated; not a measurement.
{"formula": "ScHfAg4", "space_group": "P4/mmm", "property": "electric field gradients and quadrupole couplings", "method": {"name": "r²SCAN", "program": "dft", "known_error": "In our tests on 74 crystals, none a known magnet or with a U, 83 quadrupole couplings lay typically 10% from the measured ones, but small ones can be far off, and in four salts with nearly degenerate d orbitals Fe's Mössbauer splittings were mostly 1.6 to 3 times too large."}, "notes": ["The gradients are for atoms at rest. Vzz is the tensor's principal value of largest size. A coupling is the size of eQVzz/h, for the isotope's tabulated quadrupole moment Q (Stone, IAEA, INDC(NDS)-0833, 2021). A site's number counts its element's sites in the structure's order.", "Spin–orbit coupling is left out, which can move the gradients at and beside Hf. In our tests it moved some heavy elements' by next to nothing, and Bi's in Bi₂Se₃ by over half.", "The gradients are those of the magnetic state, whose order, uneven filling of the orbitals or slight distortion can give a site a gradient or an asymmetry that the structure's symmetry forbids. Where it makes a site's atoms differ, the largest is given. An NQR line leaves out the hyperfine field of that order, which would split it.", "The remaining notes are on the crystal's structure and ground state.", "r²SCAN can give a metal moments that are too large, or that the real one lacks, and can choose the wrong order."], "caution": "Some of these results are doubtful; see the notes after them.", "values": {"sites": {"Sc": {"Vzz_1e21_V_per_m2": 0.64, "asymmetry": 0.0, "Vzz_axis": "along c (towards a neighbouring Ag)", "isotope": "45Sc", "quadrupole_coupling_size_MHz": 3.43, "highest_NQR_line_MHz": 0.735}, "Hf": {"Vzz_1e21_V_per_m2": 7.17, "asymmetry": 0.0, "isotope": "177Hf", "quadrupole_coupling_size_MHz": 584, "highest_NQR_line_MHz": 125}, "Ag1": {"Vzz_1e21_V_per_m2": null}, "Ag2": {"Vzz_1e21_V_per_m2": -4.85, "asymmetry": 0.0}}}, "structure": {"cell": {"a": 3.523, "c": 8.917}, "sites": [["Sc", "1a", 0, 0, 0], ["Hf", "1d", 0.5, 0.5, 0.5], ["Ag", "2g", 0, 0, 0.3303], ["Ag", "2h", 0.5, 0.5, 0.168]], "relaxed_in": "r²SCAN", "starting_structure": "a calculated one from the Open Quantum Materials Database"}, "ground_state": {"method": "r²SCAN", "program": "dft", "energy_above_hull_meV_per_atom": 37, "magnetic_order": "antiferromagnetic", "kind_of_order_is_decided_in_this_method": false}, "notes_on_the_results": {"notes": ["In 10²¹ V/m², Vzz comes out as −0.09 (asymmetry 0.00) at Ag1. That isn't given as a value, since it changes much with the k-points.", "At Hf and Ag2, a coarser mesh of k-points may change the gradient by up to a quarter, or by 0.04 × 10²¹ V/m² where it is small.", "The remaining notes are on the crystal's structure and ground state.", "The magnetic order is undecided, since the lowest states are too close to rank with confidence."]}, "run_times": {"this_property": ["r²SCAN single point with electric field gradients, 2 runs (12 atoms, spin-polarised): 47 s (392 k-points) and 84 s (900 k-points) on 16 vCPUs (AMD EPYC)."]}}